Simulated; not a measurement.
{"material": "amorphous SiO₂/largely crystalline HfO₂ with an oxide layer of 50% Sm and 50% Ti", "family": "dipole layers between amorphous silica and largely crystalline hafnia", "design": {"dopant": "Ti", "codopant": "Sm", "share": 50}, "added_cations_1e14_per_cm2": {"Sm": 3.63, "Ti": 3.63}, "method": "Learned potentials made this structure. NEP89 quenched the two films, and PET-MAD relaxed them, and then, with every mass set to 25 u, melted the middle of the stack at 5000 K, held it at 3200 K for 4.5 ps, cooled it to 1400 K in 9 ps and then to 100 K, and relaxed it. r²SCAN in our DFT code at 500 eV (PAW, Γ point, dipole correction) then relaxed it for up to 12 steps, towards 0.12 eV/Å. Atoms tagged 0 stayed where the potentials put them, and those tagged 2 moved as one body. The undoped stacks' and crystalline oxides' values were calculated beforehand in our DFT code, with the same PAW files. A threshold shift is the vacuum step of a blank, which is the same stack with a layer of HfO₂, less this stack's. The learned potential is poor for open 4f shells, so it melted Y in place of Sm, and only the DFT relaxation tells the two apart. There Sm is trivalent, with its 4f electrons held in the core, so their levels are left out of the gap.", "check_against_measurements": "This method missed its check: for six elements, differences between mean shifts were 0.32 V off, where 0.25 was allowed and predicting no change gives 0.44. That supports a large change's direction, and not its size. The other quantities are unchecked. No measured shift was compared for Sm. Measured with Ti alone, in other stacks: about +0.25 V for 1 nm of its oxide (Maeng et al., Applied Physics Letters 96, 082905, 2010).", "limits": "There is no silicon channel, gate metal or fixed charge, and the layer was put at the interface by hand. The potentials have no explicit long-range electrostatics. PET-MAD's energies favour large dipoles more than r²SCAN's do, so it probably exaggerates differences between layers. The slab's free faces can set its gap. The melt's height is fixed by an assumed volume for each oxide, which the added thickness mostly repeats.", "note": "This is one small glass. Its step scatters from glass to glass by 0.6 to 1.2 V, depending on the layer, so only the mean of many is a prediction. A state's shares are as our DFT code divides it among the atoms, and another division would give other shares.", "caution": "Some of these results are doubtful; see the notes after them.", "zero_of_the_shifts": "The blank only adds HfO₂ to HfO₂, which should shift nothing, yet its vacuum step lies 0.26 ± 0.05 V from that of the stack with no layer, for an unknown cause. So the zero of these shifts is unsure by about that much, and those from the blank were mostly more negative than the measured ones. This layer's mean shift is negative from the blank and positive from the stack with no layer, so the calculation doesn't show which way it moves a threshold.", "threshold_shift_of_all_cells_V": {"mean": -0.202, "standard_error": 0.065, "cells": 126, "mean_from_the_stack_with_no_layer": 0.062}, "r2SCAN": {"vacuum_step_hafnia_less_silica_eV": -0.553, "slab_gap_eV": 3.102, "highest_filled_state_shares": {"O": 0.96, "Si": 0.0, "Hf": 0.04, "Ti": 0.0, "Sm": 0.0}, "lowest_empty_state_shares": {"O": 0.21, "Si": 0.0, "Hf": 0.03, "Ti": 0.76, "Sm": 0.0}, "threshold_shift_V": 0.005, "largest_force_left_eV_per_angstrom": 0.089, "dopants": {"Sm": {"effective_coordination_number": 5.11, "oxygen_bond_angstrom": 2.337, "share_of_its_oxygens_on_Si": 0.62, "share_of_its_oxygens_on_Hf": 0.52}, "Ti": {"effective_coordination_number": 4.34, "oxygen_bond_angstrom": 1.868, "share_of_its_oxygens_on_Si": 0.38, "share_of_its_oxygens_on_Hf": 0.62}}, "Si_O_Si_bridges": 40, "oxygens_on_one_Si": 16, "O_O_bonds": 0}, "structure_from_the_learned_potentials": {"cell_angstrom": [10.5, 10.5, 29.0], "elements": "O O Si Si O O O O O Si O O O Si Si Si O O Si O Si O O Si O Si O Si O O O O O O O Si Si O Si O Si Si Si O O O Si Si O Si O O O O Si O O Si O O O O O O Si O O O O O Si O Hf O O O O Hf Hf Hf O O O O O Hf O Hf O Hf O O O O Hf Hf O O Hf O O O Hf Hf Hf O O O O Hf O O Hf O O Hf Hf O O O O O O O O Hf O Hf O O O O Hf O O O Hf Hf O Hf O O Hf O Ti Ti O Sm Sm O Ti O O O O Sm O O O O Sm O O O Ti O", "tags": "0101110001010011111010110011101101100000001000010100000110111011010100112212122211112121211122221212111212221122211211221221111211121221222112121111111111111111111111", "positions_angstrom": [[4.548, 9.423, 6.126], [9.78, 3.486, 9.21], [1.286, 8.733, 8.735], [0.428, 2.415, 9.599], [1.246, 3.649, 20.34], [5.858, 0.57, 13.583], [8.358, 1.677, 8.296], [8.595, 7.397, 7.589], [8.01, 4.345, 7.401], [4.718, 5.55, 9.912], [7.079, 8.586, 5.636], [10.462, 1.27, 10.63], [4.397, 6.359, 8.513], [4.321, 5.8, 7.016], [6.769, 4.116, 13.033], [6.979, 9.968, 13.836], [8.766, 8.545, 9.96], [10.243, 4.937, 11.856], [2.662, 7.763, 13.787], [0.946, 1.65, 8.278], [9.343, 7.306, 9.015], [2.76, 8.645, 8.047], [5.947, 1.433, 9.539], [6.343, 5.168, 15.718], [8.089, 6.135, 5.41], [7.242, 4.876, 6.057], [7.28, 9.151, 12.327], [4.732, 2.511, 9.41], [6.207, 8.762, 14.67], [6.336, 0.711, 5.154], [7.56, 4.784, 11.768], [5.544, 6.454, 10.923], [6.229, 2.314, 7.193], [8.803, 7.103, 12.158], [3.352, 5.095, 10.718], [0.662, 1.818, 6.667], [0.393, 9.435, 6.06], [3.767, 2.085, 8.128], [6.037, 2.273, 5.596], [2.039, 2.406, 6.091], [8.977, 3.139, 7.865], [6.831, 1.205, 8.194], [0.698, 10.461, 11.25], [0.237, 0.528, 5.761], [6.647, 10.227, 7.573], [4.456, 2.57, 5.455], [3.451, 2.866, 6.711], [8.655, 8.613, 11.583], [1.895, 8.942, 5.618], [2.812, 3.633, 11.094], [9.952, 2.892, 6.582], [6.951, 3.549, 5.084], [3.434, 4.455, 6.993], [9.718, 8.455, 5.467], [8.378, 7.651, 6.002], [3.84, 2.373, 10.8], [1.568, 3.368, 10.148], [3.227, 8.516, 6.473], [9.917, 9.602, 11.985], [1.464, 8.622, 14.496], [1.596, 0.377, 12.493], [3.613, 6.975, 6.146], [5.394, 3.378, 12.791], [5.267, 4.052, 9.395], [6.135, 9.835, 6.076], [8.892, 5.972, 9.803], [0.512, 7.299, 8.912], [1.938, 6.333, 13.385], [0.296, 9.447, 7.673], [5.799, 5.492, 6.45], [8.866, 5.641, 11.387], [1.368, 9.537, 10.121], [1.577, 0.104, 22.386], [5.412, 8.858, 21.907], [7.82, 4.534, 16.01], [0.209, 0.108, 23.859], [9.451, 7.211, 19.856], [9.414, 1.854, 23.486], [1.576, 7.104, 22.385], [9.414, 8.852, 23.489], [1.493, 6.882, 20.301], [5.254, 4.001, 16.133], [1.659, 8.726, 18.484], [4.246, 10.399, 19.707], [5.457, 7.107, 23.865], [5.073, 8.309, 16.295], [8.269, 0.104, 23.914], [10.392, 8.979, 19.632], [2.689, 1.854, 22.102], [10.26, 5.417, 19.933], [6.106, 3.573, 20.302], [4.403, 7.414, 18.947], [0.21, 7.107, 23.859], [8.269, 3.605, 23.913], [4.161, 8.853, 23.49], [6.826, 7.104, 22.391], [2.159, 6.81, 16.709], [0.162, 5.36, 21.902], [5.565, 1.687, 19.728], [7.937, 1.854, 22.103], [1.416, 0.159, 20.21], [6.718, 0.066, 20.271], [5.678, 5.468, 19.647], [1.577, 3.604, 22.385], [2.772, 0.104, 18.423], [8.268, 7.103, 23.916], [5.457, 0.106, 23.864], [7.938, 5.355, 22.102], [10.233, 6.841, 16.051], [2.576, 6.603, 18.658], [7.94, 8.854, 22.103], [5.458, 3.606, 23.865], [4.161, 5.354, 23.491], [10.126, 3.671, 16.792], [0.809, 5.456, 18.283], [4.162, 1.853, 23.492], [1.295, 2.114, 16.116], [6.6, 7.157, 20.301], [0.162, 8.858, 21.902], [5.411, 5.359, 21.908], [3.589, 9.545, 16.926], [0.209, 3.606, 23.857], [3.016, 3.605, 23.913], [6.998, 1.891, 18.356], [3.916, 4.896, 18.581], [0.265, 1.957, 19.795], [9.324, 3.542, 19.469], [6.826, 0.103, 22.392], [9.716, 8.919, 17.663], [2.261, 4.005, 16.506], [6.348, 9.206, 17.763], [3.017, 0.104, 23.914], [0.878, 8.467, 16.54], [0.162, 1.859, 21.9], [2.69, 8.854, 22.099], [7.134, 5.073, 18.46], [9.413, 5.354, 23.487], [6.825, 3.605, 22.391], [5.41, 1.86, 21.907], [8.128, 3.479, 17.842], [0.014, 2.046, 14.524], [3.016, 7.104, 23.912], [5.678, 8.874, 19.696], [2.689, 5.354, 22.101], [1.042, 4.841, 13.107], [0.655, 5.391, 16.403], [6.358, 5.428, 14.052], [5.402, 7.421, 12.842], [0.069, 10.411, 14.082], [5.917, 6.515, 16.462], [3.857, 3.575, 17.216], [7.913, 3.196, 13.723], [3.939, 7.44, 14.776], [3.048, 1.861, 15.283], [8.443, 1.924, 16.315], [8.182, 0.025, 17.511], [0.158, 4.597, 14.615], [9.448, 0.347, 19.359], [2.366, 3.522, 12.65], [8.4, 10.209, 14.543], [4.083, 1.77, 13.353], [3.474, 8.304, 12.51], [1.432, 1.695, 18.123], [0.824, 0.05, 16.158], [9.087, 3.128, 15.108], [4.093, 2.026, 18.251]]}, "structure_after_r2SCAN": {"cell_angstrom": [10.5, 10.5, 29.0], "elements": "O O Si Si O O O O O Si O O O Si Si Si O O Si O Si O O Si O Si O Si O O O O O O O Si Si O Si O Si Si Si O O O Si Si O Si O O O O Si O O Si O O O O O O Si O O O O O Si O Hf O O O O Hf Hf Hf O O O O O Hf O Hf O Hf O O O O Hf Hf O O Hf O O O Hf Hf Hf O O O O Hf O O Hf O O Hf Hf O O O O O O O O Hf O Hf O O O O Hf O O O Hf Hf O Hf O O Hf O Ti Ti O Sm Sm O Ti O O O O Sm O O O O Sm O O O Ti O", "tags": "0101110001010011111010110011101101100000001000010100000110111011010100112212122211112121211122221212111212221122211211221221111211121221222112121111111111111111111111", "positions_angstrom": [[4.548, 9.423, 6.126], [9.788, 3.468, 9.217], [1.286, 8.733, 8.735], [0.434, 2.395, 9.616], [1.89, 3.444, 20.542], [6.172, 0.563, 13.826], [8.358, 1.677, 8.296], [8.595, 7.397, 7.589], [8.01, 4.345, 7.401], [4.77, 5.53, 9.888], [7.079, 8.586, 5.636], [10.487, 1.226, 10.637], [4.397, 6.359, 8.513], [4.321, 5.8, 7.016], [7.068, 3.967, 13.173], [7.324, 9.989, 13.976], [8.847, 8.573, 9.989], [10.45, 5.175, 11.957], [3.166, 7.835, 13.934], [0.946, 1.65, 8.278], [9.351, 7.31, 9.028], [2.76, 8.645, 8.047], [5.949, 1.423, 9.534], [6.795, 5.049, 15.898], [8.089, 6.135, 5.41], [7.242, 4.876, 6.057], [7.523, 9.305, 12.388], [4.751, 2.518, 9.393], [6.681, 8.713, 14.802], [6.336, 0.711, 5.154], [7.775, 4.732, 11.895], [5.662, 6.366, 10.892], [6.229, 2.314, 7.193], [8.754, 7.146, 12.198], [3.381, 5.083, 10.65], [0.662, 1.818, 6.667], [0.393, 9.435, 6.06], [3.767, 2.085, 8.128], [6.037, 2.273, 5.596], [2.039, 2.406, 6.091], [8.977, 3.139, 7.865], [6.831, 1.205, 8.194], [0.828, 10.469, 11.234], [0.237, 0.528, 5.761], [6.647, 10.227, 7.573], [4.456, 2.57, 5.455], [3.451, 2.866, 6.711], [8.818, 8.67, 11.616], [1.895, 8.942, 5.618], [2.846, 3.641, 11.103], [9.952, 2.892, 6.582], [6.951, 3.549, 5.084], [3.434, 4.455, 6.993], [9.718, 8.455, 5.467], [8.378, 7.651, 6.002], [3.894, 2.403, 10.798], [1.572, 3.32, 10.214], [3.227, 8.516, 6.473], [10.161, 9.526, 12.02], [2.027, 8.693, 14.732], [1.841, 0.41, 12.372], [3.613, 6.975, 6.146], [5.706, 3.23, 12.869], [5.309, 4.043, 9.338], [6.135, 9.835, 6.076], [8.945, 5.989, 9.863], [0.512, 7.299, 8.912], [2.352, 6.486, 13.425], [0.296, 9.447, 7.673], [5.799, 5.492, 6.45], [8.998, 5.676, 11.457], [1.458, 9.545, 10.091], [2.247, -0.096, 22.606], [6.082, 8.658, 22.127], [8.314, 4.504, 16.154], [0.879, -0.093, 24.079], [10.112, 6.967, 20.121], [10.084, 1.653, 23.707], [2.246, 6.904, 22.605], [10.084, 8.652, 23.709], [2.162, 6.682, 20.515], [5.774, 3.856, 16.401], [2.258, 8.587, 18.716], [4.932, 10.228, 19.91], [6.127, 6.906, 24.085], [5.592, 8.236, 16.428], [8.939, -0.097, 24.135], [11.004, 8.758, 19.879], [3.359, 1.654, 22.323], [10.972, 5.199, 20.138], [6.755, 3.394, 20.523], [5.015, 7.264, 19.246], [0.88, 6.906, 24.08], [8.939, 3.404, 24.134], [4.831, 8.652, 23.71], [7.496, 6.904, 22.611], [2.771, 6.714, 16.867], [0.832, 5.159, 22.122], [6.258, 1.506, 19.938], [8.607, 1.654, 22.323], [2.091, 0.004, 20.436], [7.389, -0.124, 20.483], [6.259, 5.307, 19.908], [2.246, 3.404, 22.606], [3.409, -0.026, 18.711], [8.938, 6.903, 24.136], [6.127, -0.095, 24.084], [8.608, 5.155, 22.322], [10.859, 6.772, 16.215], [3.191, 6.531, 18.834], [8.61, 8.653, 22.323], [6.128, 3.405, 24.085], [4.831, 5.153, 23.711], [10.686, 3.647, 16.89], [1.469, 5.32, 18.438], [4.832, 1.652, 23.712], [1.679, 1.99, 16.304], [7.255, 6.962, 20.509], [0.832, 8.658, 22.123], [6.081, 5.158, 22.128], [4.056, 9.414, 17.116], [0.879, 3.405, 24.078], [3.686, 3.404, 24.134], [7.674, 1.745, 18.567], [4.464, 4.784, 18.852], [0.884, 1.756, 20.01], [9.985, 3.379, 19.578], [7.496, -0.097, 22.612], [10.314, 8.626, 17.959], [2.864, 3.732, 16.678], [6.895, 9.05, 17.904], [3.687, -0.097, 24.134], [1.451, 8.41, 16.763], [0.832, 1.658, 22.121], [3.36, 8.654, 22.319], [7.596, 4.894, 18.606], [10.083, 5.153, 23.708], [7.495, 3.404, 22.611], [6.08, 1.659, 22.127], [8.711, 3.384, 17.995], [0.428, 2.057, 14.656], [3.686, 6.903, 24.133], [6.358, 8.691, 19.884], [3.359, 5.154, 22.321], [1.333, 5.044, 13.158], [1.279, 5.32, 16.556], [6.694, 5.249, 14.232], [5.873, 7.319, 12.895], [0.493, 10.384, 14.173], [6.356, 6.42, 16.593], [4.415, 3.465, 17.549], [8.295, 3.128, 13.834], [4.426, 7.372, 14.873], [3.124, 1.457, 15.154], [8.966, 1.939, 16.439], [8.884, -0.127, 17.568], [0.638, 4.644, 14.713], [10.105, 0.147, 19.575], [2.498, 3.624, 12.675], [8.768, 10.231, 14.627], [4.28, 1.524, 13.263], [3.97, 8.494, 12.705], [2.022, 1.494, 18.301], [0.896, -0.04, 16.412], [9.534, 3.147, 15.19], [4.713, 1.875, 18.496]]}, "notes_on_the_results": {"known_limit": "Where our DFT code holds a lanthanide's 4f shell in the core, it uses pslibrary's PAW files with an added f projector. That projector was set by agreement with VASP, so a repeat in VASP isn't wholly independent. "}, "run_times": ["melt and quench of 2 cells with the learned potential PET-MAD, 64 runs (166 atoms): 2,433 to 7,972 s each on 4 vCPUs (AMD EPYC, Intel Xeon).", "r²SCAN relaxation in our DFT code, 128 runs (166 atoms): 126 to 1,040 s each on 16 vCPUs (AMD EPYC, Intel Xeon).", "HSE06 single point in our DFT code, 4 runs (166 atoms): 474 to 921 s each on 16 vCPUs (AMD EPYC)."]}